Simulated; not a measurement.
{"series": "Monolayers with Ga on the site of a cation beside O on the site of an anion", "what_changes": "the host", "about": "These values are gathered from the members' own records, and the series may have further members that aren't given here. A pair of members is compared in the methods that have both. The methods disagree on it if two put it in opposite orders, each by more than any stated margin, and it's otherwise too close to tell if one is within that margin. Signs are counted likewise. A percentage is null where the mean size is within the margin. Agreement between methods doesn't show that they're right.", "quantities": [{"quantity": "the neutral defect's formation energy, with every element from its own phase, in eV", "methods_and_checks": ["Plane-wave DFT, of single defects or pairs in free-standing monolayers, in cells of 72 to 252 sites at Γ, with no spin–orbit coupling. Each charge's lowest shape and spin was searched for, and charged cells are corrected to a lone defect. HSE06, r²SCAN+rVV10 and rev-vdW-DF2 are relaxed on their own lattices. The screened hybrid, whose exact exchange follows the sheet's screening, is a single point on HSE06's structure. X_Y is X on a site of Y, v a vacancy, ad an adatom and i an interstitial. The levels missed their lab check, by about 15% of the gap against 12 that were measured on substrates, and ordered those no better than chance. HSE06's type of doping was right in 24 of 26 cases. No formation energy was checked against a measurement."], "members": [{"member": "Ga_B–O_N in h-BN", "note": "The defect bends or strains the whole cell, so its energies depend on the cell's size, and a substrate would change them.", "HSE06": 2.6, "r²SCAN+rVV10": 2.46, "rev-vdW-DF2": 2.47}, {"member": "Ga_In–O_Se in InSe", "HSE06": -0.74, "r²SCAN+rVV10": -1.06, "rev-vdW-DF2": -1.27}, {"member": "Ga_Sn–O_S in SnS₂", "HSE06": -0.2, "r²SCAN+rVV10": -0.39, "rev-vdW-DF2": -0.48}], "agreement": {"margin": 0.1, "all methods": {"on_each_member's_sign": {"agree": 3, "disagree": 0}, "on_each_pair's_order": {"agree": 3, "disagree": 0}}, "r²SCAN+rVV10 against HSE06": {"on_each_member's_sign": {"agree": 3, "disagree": 0}, "on_each_pair's_order": {"agree": 3, "disagree": 0}, "mean_difference": -0.217, "mean_absolute_difference_as_percent_of_the_mean_size": 18.4, "mean_absolute_difference_in_changes_between_members_as_percent_of_their_mean_size": 5.4}, "rev-vdW-DF2 against HSE06": {"on_each_member's_sign": {"agree": 3, "disagree": 0}, "on_each_pair's_order": {"agree": 3, "disagree": 0}, "mean_difference": -0.313, "mean_absolute_difference_as_percent_of_the_mean_size": 26.6, "mean_absolute_difference_in_changes_between_members_as_percent_of_their_mean_size": 12.0}}}, {"quantity": "the (+1/0) level, in eV above the middle of each method's own gap", "methods_and_checks": ["Plane-wave DFT, of single defects or pairs in free-standing monolayers, in cells of 72 to 252 sites at Γ, with no spin–orbit coupling. Each charge's lowest shape and spin was searched for, and charged cells are corrected to a lone defect. HSE06, r²SCAN+rVV10 and rev-vdW-DF2 are relaxed on their own lattices. The screened hybrid, whose exact exchange follows the sheet's screening, is a single point on HSE06's structure. X_Y is X on a site of Y, v a vacancy, ad an adatom and i an interstitial. The levels missed their lab check, by about 15% of the gap against 12 that were measured on substrates, and ordered those no better than chance. HSE06's type of doping was right in 24 of 26 cases. No formation energy was checked against a measurement."], "members": [{"member": "Ga_B–O_N in h-BN", "note": "HSE06's gap is 5.67 eV.", "HSE06": -1.63, "screened hybrid": -1.51, "r²SCAN+rVV10": -2.01, "rev-vdW-DF2": -1.76}, {"member": "Ga_In–O_Se in InSe", "note": "HSE06's gap is 2.27 eV. In HSE06 and the screened hybrid the perfect sheet's own level for trapped holes is deeper than this one or within 0.2 eV of it, so in this step the defect holds them little better, if at all.", "HSE06": -1.3, "screened hybrid": -1.31, "r²SCAN+rVV10": -1.28, "rev-vdW-DF2": -0.98}, {"member": "Ga_Sn–O_S in SnS₂", "note": "HSE06's gap is 2.52 eV. At the charge +1 the same atoms were 0.9 eV lower as another defect, in r²SCAN+rVV10's rough search, which isn't counted. In HSE06 the charge 0 is never the lowest (negative U).", "HSE06": -0.26, "screened hybrid": -0.41, "r²SCAN+rVV10": -0.58, "rev-vdW-DF2": -0.37}], "agreement": {"margin": 0.1, "all methods": {"on_each_member's_sign": {"agree": 3, "disagree": 0}, "on_each_pair's_order": {"agree": 3, "disagree": 0}}, "screened hybrid against HSE06": {"on_each_member's_sign": {"agree": 3, "disagree": 0}, "on_each_pair's_order": {"agree": 3, "disagree": 0}, "mean_difference": -0.0133, "mean_absolute_difference_as_percent_of_the_mean_size": 8.8, "mean_absolute_difference_in_changes_between_members_as_percent_of_their_mean_size": 19.7}, "r²SCAN+rVV10 against HSE06": {"on_each_member's_sign": {"agree": 3, "disagree": 0}, "on_each_pair's_order": {"agree": 3, "disagree": 0}, "mean_difference": -0.227, "mean_absolute_difference_as_percent_of_the_mean_size": 22.6, "mean_absolute_difference_in_changes_between_members_as_percent_of_their_mean_size": 29.2}, "rev-vdW-DF2 against HSE06": {"on_each_member's_sign": {"agree": 3, "disagree": 0}, "on_each_pair's_order": {"agree": 3, "disagree": 0}, "mean_difference": 0.0267, "mean_absolute_difference_as_percent_of_the_mean_size": 17.6, "mean_absolute_difference_in_changes_between_members_as_percent_of_their_mean_size": 32.8}}}, {"quantity": "the (0/-1) level, in eV above the middle of each method's own gap", "methods_and_checks": ["Plane-wave DFT, of single defects or pairs in free-standing monolayers, in cells of 72 to 252 sites at Γ, with no spin–orbit coupling. Each charge's lowest shape and spin was searched for, and charged cells are corrected to a lone defect. HSE06, r²SCAN+rVV10 and rev-vdW-DF2 are relaxed on their own lattices. The screened hybrid, whose exact exchange follows the sheet's screening, is a single point on HSE06's structure. X_Y is X on a site of Y, v a vacancy, ad an adatom and i an interstitial. The levels missed their lab check, by about 15% of the gap against 12 that were measured on substrates, and ordered those no better than chance. HSE06's type of doping was right in 24 of 26 cases. No formation energy was checked against a measurement."], "members": [{"member": "Ga_B–O_N in h-BN", "note": "HSE06's gap is 5.67 eV.", "HSE06": 1.16, "screened hybrid": 1.46, "r²SCAN+rVV10": 0.85, "rev-vdW-DF2": 0.75}, {"member": "Ga_In–O_Se in InSe", "note": "No such level was found in or near the gap."}, {"member": "Ga_Sn–O_S in SnS₂", "note": "HSE06's gap is 2.52 eV. In HSE06 the charge 0 is never the lowest (negative U).", "HSE06": -0.36, "screened hybrid": -0.35, "r²SCAN+rVV10": -0.36, "rev-vdW-DF2": -0.23}], "agreement": {"margin": 0.1, "all methods": {"on_each_member's_sign": {"agree": 2, "disagree": 0}, "on_each_pair's_order": {"agree": 1, "disagree": 0}}, "screened hybrid against HSE06": {"on_each_member's_sign": {"agree": 2, "disagree": 0}, "on_each_pair's_order": {"agree": 1, "disagree": 0}, "mean_difference": 0.155, "mean_absolute_difference_as_percent_of_the_mean_size": 20.4, "mean_absolute_difference_in_changes_between_members_as_percent_of_their_mean_size": 19.1}, "r²SCAN+rVV10 against HSE06": {"on_each_member's_sign": {"agree": 2, "disagree": 0}, "on_each_pair's_order": {"agree": 1, "disagree": 0}, "mean_difference": -0.155, "mean_absolute_difference_as_percent_of_the_mean_size": 20.4, "mean_absolute_difference_in_changes_between_members_as_percent_of_their_mean_size": 20.4}, "rev-vdW-DF2 against HSE06": {"on_each_member's_sign": {"agree": 2, "disagree": 0}, "on_each_pair's_order": {"agree": 1, "disagree": 0}, "mean_difference": -0.14, "mean_absolute_difference_as_percent_of_the_mean_size": 35.5, "mean_absolute_difference_in_changes_between_members_as_percent_of_their_mean_size": 35.5}}}]}